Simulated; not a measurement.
{"formula": "Sr3Fe2IrO9", "space_group": "C2/m", "property": "magnetic ordering temperature, exchange couplings and magnons", "method": {"name": "r²SCAN linear response, with a classical Monte Carlo", "program": "The DFT code and UppASD 6.0.2", "known_error": "On insulators it came within a fifth of the measured ordering temperature for 10 of 16 in our first test, but within a quarter for only 3 of 11 in a second, where it gave 0.5 to 5 times the measured one."}, "notes": ["The spins are turned slightly, with all the electrons free to relax, and the energy is mapped on E = −Σ J e·e over pairs of unit vectors, so a positive J favours parallel spins.", "The response is on a k-mesh of 64 points, with 612 empty bands and a smearing of 0.1 eV.", "The response leaves out the U with which the crystal was relaxed.", "The Curie–Weiss temperature is much rougher than an ordering temperature, and can have the wrong sign where couplings compete.", "An element's sites are numbered as they come in the structure.", "The values leave out spin–orbit coupling.", "The remaining notes are on the crystal's structure and ground state.", "The ground state's band edges weren't searched for again with spin–orbit coupling, so its gap with that may be too wide. The ground state's two gaps alone don't show whether spin–orbit coupling has inverted the bands.", "The magnetic orders were compared without spin–orbit coupling, which is strong on Ir, and can change which is lowest.", "r²SCAN+U can choose the wrong magnetic order, or give one to a crystal that really has none."], "caution": "The crystal's structure or ground state is in some doubt; see the notes after the results.", "values": {"neel_temperature_K": null}, "structure": {"cell": {"a": 17.503, "b": 7.949, "c": 5.532, "beta": 108.12}, "sites": [["Sr", "4g", 0, 0.2383, 0], ["Sr", "8j", 0.1602, 0.2441, 0.6584], ["Fe", "2c", 0, 0, 0.5], ["Fe", "2d", 0, 0.5, 0.5], ["Fe", "4i", 0.1636, 0, 0.1606], ["Ir", "4i", 0.3314, 0, 0.8341], ["O", "4h", 0, 0.256, 0.5], ["O", "4i", 0.077, 0, 0.301], ["O", "4i", 0.0944, 0, 0.8212], ["O", "4i", 0.239, 0, 0.5379], ["O", "4i", 0.2667, 0, 0.0593], ["O", "4i", 0.4017, 0, 0.6262], ["O", "4i", 0.4258, 0, 0.1327], ["O", "8j", 0.1694, 0.2573, 0.1686]], "relaxed_in": "r²SCAN+U (U = 2.5 eV on Fe)", "starting_structure": "a guess, made by putting other elements into another crystal's structure, and relaxing or resizing it with learned potentials"}, "ground_state": {"method": "r²SCAN+U", "program": "dft", "energy_above_hull_meV_per_atom": 0, "magnetic_order": "antiferromagnetic"}, "notes_on_the_results": {"notes": ["Since this calculation closes the gap, none of the figures below is given as a value.", "In this calculation it is a metal, although the ground state has a gap, so what follows are a metal's couplings and may be far from the insulator's. Its spins are Fe1 4.15, Fe2 5.26 and Fe3 4.09 μB, with what they induce around them. The moments on Ir (1.10 μB), O4 (0.15 μB), O5 (0.13 μB), O6 (0.24 μB), O7 (0.24 μB) and O8 (0.23 μB) count as induced, and not as spins. Its k-mesh is coarser than usual, since the response on the usual one is too large for what a run is given here, so the couplings are less well converged.", "The chief couplings in meV, each with the first atom's number of such neighbours and how their spins lie: Fe1–Fe3 −47.6 (4 at 3.88 Å, opposed); Fe1–Fe2 −42.2 (2 at 3.97 Å, opposed); Fe3–Fe3 −8.0 (1 at 5.44 Å, parallel), −4.4 (2 at 5.61 Å, opposed), −9.0 (2 at 7.95 Å, parallel); Fe2–Fe3 −10.3 (2 at 7.84 Å, opposed). They are chosen by strength, number and nearness, and the strongest left out is Fe2–Fe3 −6.9 (2 at 7.90 Å, opposed).", "All of one atom's couplings add up to: Fe1 +279, Fe2 +110, Fe3 +100 meV. In such a sum each counts as positive where it favours this order. The model fades them out between 7 and 14 Å, and each sum is of the faded ones, though the chief couplings are given whole. In the model, parallel spins lie 159 meV per spin above this order, with the structure held.", "In the model this order is stable against every small turn, so no spiral, canting or other order lies lower.", "In a classical Monte Carlo (UppASD) it orders at 361 K, against 642 K in mean field. The Curie–Weiss temperature is −632 K.", "Magnons, by UppASD's linear spin-wave theory without anisotropy: their band is 130 meV wide, and long waves travel at 22 km/s in the fastest direction and 9.1 in the slowest. The higher magnons would be broadened by the electrons' spin flips.", "The remaining notes are on the crystal's structure and ground state.", "The crystal has moments on Ir, which has no U, and in our tests on such compounds the gap in r²SCAN+U was typically a third of HSE06's."]}, "run_times": {"this_property": ["r²SCAN single point (60 atoms, 24 k-points, spin-polarised, light settings): 62 s on 16 vCPUs (AMD EPYC).", "r²SCAN single point with exchange couplings, out of memory (60 atoms, 150 k-points, spin-polarised): 18 s on 16 vCPUs (AMD EPYC).", "r²SCAN single point with exchange couplings (60 atoms, 64 k-points, spin-polarised): 2.0 h on 32 vCPUs (AMD EPYC).", "UppASD, classical Heisenberg Monte Carlo temperature scan with the model's ground state and spin waves (8 spins and 472 couplings per cell, supercells of some thousands of spins): 18 s on 16 vCPUs (Intel Xeon).", "Together these used 64 vCPU-hours."]}}